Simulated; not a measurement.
{"film": "hydrogenated amorphous carbon (a-C:H) with 36% H", "guest": "Os", "charge": "0", "method": "Plane-wave PAW DFT in our DFT code, at Γ, in fixed periodic cells with one added atom of the guest. Many starts were proposed by a learned potential, and r²SCAN found every structure here, with a cutoff of 330 eV, coarse grids and a held total spin. Energies are single points at those structures, with a free spin and the program's search for lower electronic states, in r²SCAN, r²SCAN+rVV10 and PBEsol at 570 eV, and in HSE06 and DD-PBE0 at 510 eV. (The cutoffs are smooth, and the program's warnings quote their upper ends, 10% higher.) Another method may prefer another site, spin or path than r²SCAN's. DD-PBE0 is PBE0 with 1/ε∞ of exact exchange, here 0.27. A full shell with a wide gap was tested for a magnetic state only in r²SCAN. There is no spin–orbit coupling, and no thermal or zero-point term. A cell's highest filled and lowest empty Kohn–Sham levels are given where they lie at the guest, shifted for its images, which can put them outside the gap.", "cells": "The film is modelled by 5 periodic cells, with no surface, which were chosen from 12 for a low energy and a wide gap. Each was built from chosen groups, with no dangling bond, by Wooten, Winer and Weaire's bond switching on our own rough springs, at a chosen 1.75 g/cm³, so its chemistry is assumed, and a deposited film has more defects. The learned potential PET-MAD-S 1.6 then relaxed each, with or without a brief anneal, and kept whichever of 20 or more local disturbances lowered it, and r²SCAN+rVV10 relaxed it to zero stress. This record uses 2 of them.", "check_against_measurements": "This film and charge haven't been checked. In the method's main check, which it missed, singly charged ions' barriers in SiO₂ and As₂Se₃ were about a quarter too low. Six looser comparisons were from 56% too low to 31% too high, and four disputed or doubtful measurements were missed by factors of 2 to 9.", "known_errors": "Cells' barriers scatter by a median 21% of their mean. A missed chain leaves a barrier too high, and a missed site too low. Searched twice as hard from another seed, 11 barriers under 2.8 eV moved by a mean of 7% (37% at worst). Higher ones are usually too high: 11 moved by a mean of 12% (39% at worst), mostly downwards. The RPA, at r²SCAN's structures, differed from 113 full shells' barriers by a mean of 4%, and VASP's r²SCAN from 14 barriers by 1%. In cells four times as large, 9 barriers at charge +1 moved by a mean of 1.4%, and 3 other saddles weren't found again. Real films have rarer and deeper traps, and other defects, than a few small cells do.", "film_alone": {"atoms_in_a_cell": {"C": 96, "H": 54}, "density_g_per_cm3": 1.75, "r²SCAN_permittivity_at_Γ_as_a_median_of_three_cells": {"static": 3.82, "optical": 3.73}, "gap_at_Γ_eV": {"r²SCAN": 2.42, "r²SCAN+rVV10": 2.41, "PBEsol": 2.22, "HSE06": 3.15, "DD-PBE0": 4.03}}, "definitions": "A cell's barrier is the highest top on the lowest chain of hops found that takes the guest from its lowest site to a site at least 10 Å away, and counts from the lowest site. The search, in r²SCAN, pulled the guest from the low sites in many directions, ran elastic bands between some of them, converged the saddles that mattered, and relaxed to both sides of each. The other methods were run only at the first site and r²SCAN's one or two highest tops, so they can miss their own highest. It's that atom's own barrier, with no field and no other defect. The charge is the whole cell's, and the barrier has no correction for its images. The film's strain energy is that of its atoms as they stand, with the guest taken away, over the untouched film. Its lasting change compares the last site with the first, each emptied and relaxed. Two of the film's atoms count as bonded up to 0.33 Å over their covalent radii's sum, unless both are Si, Ge, B or P and they share two or more N, O or C neighbours. A bond is listed as broken or made only if their distance also changes by over 0.5 Å, and a metal's contacts with metals, Si or Ge aren't listed.", "this_charge's_mean_energy_over_the_stablest_at_mid-gap_eV": {"r²SCAN": 0.0, "HSE06": 0.0}, "mean_barrier_eV": {"r²SCAN": 4.9, "r²SCAN+rVV10": 4.89, "PBEsol": 4.82, "HSE06": 4.99, "DD-PBE0": 5.0}, "methods_spread_percent_of_r²SCAN's": 4, "methods_agree_on_the_cells'_order": true, "rates": {"about": "log₁₀ of the rate a second of such a move, from each method's mean barrier, with an assumed prefactor of 10¹³ a second, no field, and the film and the charge unchanged. An error of 0.2 eV is 1.5 powers of ten at 400 °C.", "100 °C": {"r²SCAN": -53.2, "r²SCAN+rVV10": -53.0, "PBEsol": -52.1, "HSE06": -54.4, "DD-PBE0": -54.5, "r²SCAN's_slowest_and_fastest_cells": [-65.5, -40.9]}, "400 °C": {"r²SCAN": -23.7, "r²SCAN+rVV10": -23.6, "PBEsol": -23.1, "HSE06": -24.4, "DD-PBE0": -24.4, "r²SCAN's_slowest_and_fastest_cells": [-30.5, -16.9]}}, "by_cell": {"cell 1": {"search": "10 paths that a learned potential proposed, 195 pulls (50 of them drawing together atoms of the film that had lost a bond) and 19 bands met 217 sites and 37 converged saddles, in 16,472 force calls, of which the last 8,588 gained little or nothing.", "barrier_eV": {"r²SCAN": 5.81, "r²SCAN+rVV10": 5.82, "PBEsol": 5.28, "HSE06": 5.75, "DD-PBE0": 5.76, "r²SCAN in VASP 6.6.1": 5.8}, "r²SCAN": {"lowest_site": {"film's_bonds_changed": {"broken": {"C–H": 2}}, "neighbours_Å": "H 1.60, H 1.64, C 1.90, C 2.15, C 2.21, C 2.79", "guest's_Bader_charge_e": 0.8, "cell's_moment_μB": 0, "highest_filled_level": {"over_the_film's_valence_edge_eV": 0.05, "share_on_the_guest": 0.48}, "lowest_empty_level": {"over_the_film's_valence_edge_eV": 2.16, "share_on_the_guest": 0.28}, "film's_strain_energy_eV": 7.52, "atoms_within_3.6_Å_of_the_guest_xyz": "H 0.68 -1.44 -0.01; H 1.44 0.10 -0.76; C -1.09 0.27 -1.53; C -1.44 0.58 1.48; C -1.48 -0.84 1.42; C -1.60 1.47 -0.93; C -1.72 1.57 0.48; H -0.44 -1.93 -1.77; C 1.22 0.94 2.32; H 1.61 1.74 1.71; H 0.68 -2.15 1.97; H -2.92 -1.28 -0.18; C 1.89 -0.20 2.62; C -2.82 -1.37 0.90; C -1.42 -0.43 -2.93; H -1.74 2.39 -1.50; H 1.33 0.78 -2.96; C -0.56 -1.74 -2.83; C -1.36 1.18 2.86; C -1.19 -1.61 2.76; H 0.45 -1.49 -3.15; H 1.24 -3.28 0.38; H 1.98 -0.91 -2.79; C 0.13 1.17 3.37"}, "highest_top": {"distance_from_the_lowest_site_Å": 5.5, "film's_bonds_changed_since_then": {"broken": {"C–H": 3}, "made": {"C–H": 3}}, "neighbours_Å": "H 1.57, H 1.60, H 1.79, C 1.80, H 2.14, C 2.21, H 2.25", "guest's_Bader_charge_e": 0.61, "cell's_moment_μB": 0, "highest_filled_level": {"over_the_film's_valence_edge_eV": 0.41, "share_on_the_guest": 0.31}, "lowest_empty_level": {"over_the_film's_valence_edge_eV": 1.8, "share_on_the_guest": 0.31}, "film's_strain_energy_eV": 9.82, "atoms_within_3.6_Å_of_the_guest_xyz": "H 0.76 -0.33 1.33; H 1.56 -0.09 -0.37; H 0.88 1.46 0.54; C -0.03 -1.74 -0.46; C -1.40 -1.58 -0.27; H -1.44 0.06 -1.58; C -2.03 -0.42 -0.76; H -1.05 1.80 -0.83; H 1.83 0.67 1.87; C 1.14 2.59 0.24; C 1.52 2.37 -1.17; H -0.67 -1.49 -2.61; C 0.64 -2.85 -1.08; H 1.18 -2.33 -1.88; H -1.71 1.68 2.19; C -1.52 2.78 -1.09; C 2.63 1.64 -1.44; C -0.04 3.37 0.78; C 2.72 1.27 1.74; H -2.59 -1.36 2.05"}, "hops": [{"top_eV": 4.19, "top_is": "the highest point of a pull or a band, as no saddle converged", "neighbours_at_the_top_Å": "H 1.59, H 1.60, C 1.91, C 2.16", "next_site_eV": 1.46, "neighbours_there_Å": "H 1.58, H 1.64, C 1.87, C 2.08, C 2.19", "guest_moves_Å": 4.0, "film's_largest_move_Å": 4.8, "lesser_sites_passed": 2}, {"top_eV": 4.73, "neighbours_at_the_top_Å": "H 1.57, H 1.85, C 2.03, C 2.21", "next_site_eV": 0.76, "neighbours_there_Å": "H 1.58, H 1.61, C 1.99, C 2.13, C 2.19, C 2.44", "guest_moves_Å": 0.8, "film's_largest_move_Å": 1.5, "lesser_sites_passed": 1}, {"top_eV": 3.98, "top_is": "the highest point of a pull or a band, as no saddle converged", "neighbours_at_the_top_Å": "H 1.68, C 2.01, C 2.01, C 2.09", "next_site_eV": 0.63, "neighbours_there_Å": "H 1.61, H 1.62, C 1.86, C 2.12, C 2.25", "guest_moves_Å": 2.5, "film's_largest_move_Å": 3.6, "lesser_sites_passed": 3}, {"top_eV": 5.81, "top_is": "the highest point of a pull or a band, as no saddle converged", "neighbours_at_the_top_Å": "H 1.57, H 1.60, H 1.79, C 1.80, H 2.14, C 2.21, H 2.25", "next_site_eV": 1.05, "neighbours_there_Å": "H 1.57, H 1.58, H 1.61, C 2.06, C 2.18, C 2.24, C 2.30, C 2.32", "guest_moves_Å": 3.4, "film's_largest_move_Å": 5.2, "lesser_sites_passed": 2}, {"top_eV": 3.58, "top_is": "the highest point of a pull or a band, as no saddle converged", "neighbours_at_the_top_Å": "H 1.57, H 1.57, H 1.60, C 2.01, C 2.14, C 2.33", "next_site_eV": 0.56, "neighbours_there_Å": "H 1.58, H 1.62, C 2.02, C 2.08, C 2.13, C 2.20, C 2.21, C 2.30", "guest_moves_Å": 2.6, "film's_largest_move_Å": 1.8, "lesser_sites_passed": 1}, {"top_eV": 5.38, "neighbours_at_the_top_Å": "H 1.59, H 1.81, H 1.92, C 1.95, C 2.07, C 2.12, C 2.15, H 2.21", "next_site_eV": 1.65, "neighbours_there_Å": "H 1.57, H 1.59, H 1.59, C 2.02, C 2.05, C 2.10, C 2.20, C 2.51", "guest_moves_Å": 2.2, "film's_largest_move_Å": 1.2}], "film's_bonds_changed_at_the_end": {"broken": {"C–H": 5}, "made": {"C–H": 4}}, "lasting_change_in_the_film_eV": -2.46}}, "cell 2": {"search": "7 paths that a learned potential proposed, 288 pulls (68 of them drawing together atoms of the film that had lost a bond) and 15 bands met 190 sites and 34 converged saddles, in 15,471 force calls, of which the last 7,524 gained little or nothing.", "barrier_eV": {"r²SCAN": 3.99, "r²SCAN+rVV10": 3.97, "PBEsol": 4.37, "HSE06": 4.23, "DD-PBE0": 4.24}, "r²SCAN": {"lowest_site": {"film's_bonds_changed": {"broken": {"C–H": 2}, "made": {"C–C": 1}}, "neighbours_Å": "H 1.59, H 1.62, H 2.01, C 2.05, C 2.07, C 2.14, C 2.18", "guest's_Bader_charge_e": 0.8, "cell's_moment_μB": 0, "film's_strain_energy_eV": 6.58, "atoms_within_3.6_Å_of_the_guest_xyz": "H 0.16 -0.57 -1.48; H -1.34 -0.83 -0.36; H -1.26 1.51 -0.41; C 1.48 -1.10 0.90; C 0.15 -1.67 1.21; C 1.51 1.26 -0.84; C 1.17 1.77 0.51; C -0.27 -0.74 2.35; H 2.20 -1.58 0.25; H 2.47 0.76 -0.88; C -1.07 2.41 -1.06; C 2.01 1.32 1.63; C 2.04 -0.20 2.06; C 0.87 -0.31 3.00; C 1.17 1.94 -2.18; C 0.42 3.01 0.84; H 1.26 -2.90 -0.48; C -0.33 2.21 -2.31; H -2.46 1.19 1.89; H -2.71 -1.95 -0.14; C -0.51 -3.03 1.35; C -0.90 1.11 -3.12; C -3.02 0.28 1.70; C -0.55 3.54 -0.17"}, "highest_top": {"distance_from_the_lowest_site_Å": 4.3, "film's_bonds_changed_since_then": {"broken": {"C–C": 1, "C–H": 1}, "made": {"C–H": 2}}, "neighbours_Å": "H 1.56, C 1.99, H 2.16, C 2.51", "guest's_Bader_charge_e": 0.49, "cell's_moment_μB": 0.0, "guest's_Hirshfeld_moment_μB": 0.07, "highest_filled_level": {"over_the_film's_valence_edge_eV": 0.19, "share_on_the_guest": 0.55}, "film's_strain_energy_eV": 5.22, "atoms_within_3.6_Å_of_the_guest_xyz": "H -1.53 -0.01 -0.31; C 0.97 1.12 -1.33; H -0.97 -1.80 0.69; C 0.68 0.21 -2.40; C -0.08 2.50 0.29; C -0.04 2.28 -1.26; C 2.41 1.08 -0.74; C -1.44 1.82 -1.69; C 2.53 1.31 0.80; C 2.83 -0.39 -0.84; H -2.13 -0.73 1.98; C 1.10 -2.81 -0.25; H -2.22 -1.55 -1.42; H -0.52 0.75 3.04; C 2.42 -1.30 -1.73; H -2.28 2.06 -1.05; C -1.19 -2.82 1.10; H -3.08 -0.92 0.56; C 3.05 0.09 1.37; C -0.01 -3.23 -0.93; C 3.25 -0.85 0.43; C 1.66 -0.79 -2.87; C 2.06 2.37 1.51; H -1.88 2.46 1.61; C -1.56 1.24 -2.87; C -1.22 3.14 1.09; C -0.27 0.74 -3.47; C 1.22 3.30 0.59"}, "hops": [{"top_eV": 2.16, "neighbours_at_the_top_Å": "H 1.60, C 2.06, C 2.07, H 2.14, C 2.15, C 2.19, H 2.20", "next_site_eV": 0.85, "neighbours_there_Å": "H 1.61, H 1.97, C 2.01, C 2.06, C 2.11, C 2.14", "guest_moves_Å": 0.1, "film's_largest_move_Å": 2.1}, {"top_eV": 3.3, "neighbours_at_the_top_Å": "H 1.99, C 2.02, C 2.03, C 2.08, C 2.16, C 2.26", "next_site_eV": 0.36, "neighbours_there_Å": "C 2.07, C 2.09, C 2.10, C 2.11, H 2.13, C 2.18, C 2.23", "guest_moves_Å": 2.9, "film's_largest_move_Å": 1.7, "lesser_sites_passed": 3}, {"top_eV": 3.99, "neighbours_at_the_top_Å": "H 1.56, C 1.99, H 2.16, C 2.51", "next_site_eV": 2.45, "neighbours_there_Å": "H 1.58, H 1.87, C 2.02, C 2.08, C 2.16, C 2.41", "guest_moves_Å": 3.4, "film's_largest_move_Å": 1.4, "lesser_sites_passed": 3}, {"top_eV": 3.49, "top_is": "the highest point of a pull or a band, as no saddle converged", "neighbours_at_the_top_Å": "H 1.59, H 1.80, C 1.92, C 2.02, C 2.12, H 2.12", "next_site_eV": 1.82, "neighbours_there_Å": "H 1.54, H 1.64, C 2.03, C 2.07, C 2.15, C 2.15, C 2.16", "guest_moves_Å": 2.2, "film's_largest_move_Å": 2.3, "lesser_sites_passed": 1}, {"top_eV": 3.68, "neighbours_at_the_top_Å": "H 1.73, H 1.75, C 1.99, C 2.02, C 2.12, C 2.19", "next_site_eV": 0.83, "neighbours_there_Å": "H 1.57, H 1.59, C 2.10, C 2.19, H 2.22, C 2.25, C 2.26, C 2.26", "guest_moves_Å": 1.3, "film's_largest_move_Å": 1.5, "lesser_sites_passed": 5}, {"top_eV": 3.5, "top_is": "the highest point of a pull or a band, as no saddle converged", "neighbours_at_the_top_Å": "H 1.58, H 1.59, H 1.67, H 2.16, C 2.17, C 2.18, C 2.22", "next_site_eV": 2.76, "neighbours_there_Å": "H 1.59, H 1.60, H 1.62, C 1.90, H 1.99, C 2.33, C 2.35", "guest_moves_Å": 1.1, "film's_largest_move_Å": 2.7}], "film's_bonds_changed_at_the_end": {"broken": {"C–C": 1, "C–H": 3}, "made": {"C–H": 2}}, "lasting_change_in_the_film_eV": 0.49}}}, "doubts": ["Some of these results are doubtful; see the notes after them."], "notes_on_the_results": {"doubts": ["The highest top in cell 1 is the highest point of a pull or a band, as no saddle converged, so it's rough."]}, "run_times": ["further relaxations at one charge, in r²SCAN at the searches' cutoff, in our DFT code, 2 runs (151 atoms): 93 to 106 s each on one H100.", "a stretch of the search for hops, in r²SCAN at the searches' cutoff, in our DFT code, 4 runs (151 atoms): 535 to 1,048 s each on one H100.", "searches for saddles and their ends with a learned potential, and not DFT, 4 runs (151 atoms): 482 to 924 s each on one shared H100.", "saddles from proposed paths, in r²SCAN at the searches' cutoff, in our DFT code, 2 runs (151 atoms): 195 to 220 s each on one H100.", "bands that could complete a lower chain, in r²SCAN at the searches' cutoff, in our DFT code (151 atoms): 103 s on one H100.", "single points in r²SCAN, with the search for lower states, in our DFT code, 8 runs (150 to 151 atoms): 358 to 1,360 s each on 8 vCPUs (AMD EPYC 9755).", "single points in r²SCAN, then r²SCAN+rVV10, then PBEsol, with the search for lower states, in our DFT code, 4 runs (151 atoms): 175 to 941 s each on 8 vCPUs (AMD EPYC 9755).", "single points in HSE06, then DD-PBE0, with the search for lower states, in our DFT code, 4 runs (151 atoms): 24 to 46 s each on one H100.", "relaxations of the film with the guest taken out, in r²SCAN at the searches' cutoff, in our DFT code, 2 runs (150 atoms): 391 to 392 s each on 4 vCPUs (AMD EPYC 9755)."]}